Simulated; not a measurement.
{"formula": "PtOF2", "space_group": "Pca2_1", "property": "self-trapping of a carrier as a small polaron", "of": {"carrier": "hole"}, "method": {"name": "r²SCAN+rVV10 supercell at one k-point, searched from several distortions in PBEsol, with the carrier's self-interaction avoided by taking its energy from an orbital of the distorted, neutral cell and its forces from a run with a twentieth of it", "program": "VASP 6.6.1, with our DFT code for the permittivities", "known_error": "In 34 cases in oxides and halides, of which only three were free holes, it agreed with measurement on whether a carrier traps itself."}, "notes": ["A starting distortion around a single atom was calculated for Pt, O and F. Much of the valence-band top lies on Pt.", "The values leave out spin–orbit coupling.", "The remaining notes are on the crystal's structure and ground state.", "With spin–orbit coupling a gap in r²SCAN+rVV10 is usually too narrow, so it needn't be nearer the real one than the gap without."], "caution": "The crystal's structure or ground state is in some doubt; see the notes after the results.", "values": {"trapping_energy_eV": 0.0}, "structure": {"cell": {"a": 4.895, "b": 7.478, "c": 4.938}, "sites": [["Pt", "4a", 0.007, 0.1625, 0], ["O", "4a", 0.1461, 0.0721, 0.3508], ["F", "4a", 0.1541, 0.3816, 0.1218], ["F", "4a", 0.1644, 0.7339, 0.1675]], "relaxed_in": "r²SCAN+rVV10", "starting_structure": "a calculated one from the Open Quantum Materials Database"}, "ground_state": {"method": "r²SCAN+rVV10", "program": "our DFT code", "energy_above_hull_meV_per_atom": 40, "magnetic_order": "none"}, "notes_on_the_results": {"notes": ["The supercell has 64 atoms, and its images lie 9.8 Å apart. In that cell, at one mean-value k-point, away from Γ, VASP relaxed seven starting distortions with PBEsol, in which none bound the hole, and then the likeliest of them with r²SCAN+rVV10. In r²SCAN+rVV10, at that k-point, the undistorted cell's highest filled orbital is 52% on Pt, 29% on O and 20% on F, counting only what lies within spheres about the atoms.", "No self-trapped hole was found. From the likeliest starting structure it spread too far to count as localised in both functionals, even when the forces that it exerts on the atoms were artificially increased. So the trapping energy is given as 0. A large polaron, wider than the cell, isn't ruled out.", "The remaining notes are on the crystal's structure and ground state.", "In our tests on compounds of Rh, Ir, Pd, Pt or Au with oxygen or a halogen, so narrow a gap in r²SCAN+rVV10 was typically 45 to 65% narrower than HSE06's, which may itself be too wide."]}, "run_times": {"this_property": ["Our DFT code, r²SCAN single point, 2 runs (16 atoms): 10 s (75 k-points) and 19 s (216 k-points) on 4 vCPUs (AMD EPYC).", "Our DFT code, r²SCAN single point with band energies (16 atoms, 75 k-points, bands at 95 k-points): 14 s on 16 vCPUs (AMD EPYC).", "Our DFT code, r²SCAN single point with band energies (16 atoms, 75 k-points, bands at 28 k-points): 15 s on 4 vCPUs (AMD EPYC).", "Our DFT code, r²SCAN DFPT Γ-point phonons, permittivity and Born charges with their ground state (16 atoms, 150 k-points, further k-points of its own for the field's response): 90 s on 16 vCPUs (AMD EPYC).", "pydefect, finite-size charge corrections, 3 runs: 2 s each on 4 vCPUs, summing to 6 s."]}}